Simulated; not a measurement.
{"formula": "Zr2Pd2Ag2InAl", "space_group": "P-4m2", "property": "optical response and colour of a metal", "method": {"name": "r²SCAN", "program": "dft", "known_error": "In our tests on 21 metals, its reflectance near 633 nm missed the measured one by 4 percentage points in the median, but by 19 to 28 in copper, TiN and AuAl₂, and in an earlier test by 38 in VN."}, "notes": ["The spectrum is that of independent particles, without local fields or spin–orbit coupling. The free electrons' damping isn't calculated, but taken as 0.1 eV. The transitions between bands are smeared by 0.1 eV, and their lifetimes, which would smooth peaks and dips, are left out.", "A reflectance is a flat surface's at normal incidence, and the colour is that of its mirror reflection in daylight. They and ε are means over polarisations. The film is free-standing and has that mean ε, and the sunlight is AM1.5G. The sphere is far smaller than the wavelength, and a value for a range is a mean over photon energy. The dip is the lowest clear local minimum from 390 to 750 nm, and its place is only rough.", "r²SCAN puts the filled d bands of Ag too high, so any transitions from them begin too low, in a true metal by some tenths of an eV.", "The lowest plasmon is taken as the first energy at which ε₁ rises through zero with an ε₂ under 2, or under 5 if that zero is sharp. The strongest peak of energy loss can lie far higher. Over 8 eV ε₁ often grazes zero, so the plasmon can be many eV wide, and another zero could have counted. Its energy hasn't been tested against measurement."], "structure": {"cell": {"a": 4.618, "c": 6.691}, "sites": [["Zr", "1a", 0, 0, 0], ["Zr", "1c", 0.5, 0.5, 0.5], ["Pd", "2g", 0, 0.5, 0.2681], ["Ag", "2g", 0, 0.5, 0.7396], ["In", "1b", 0.5, 0.5, 0], ["Al", "1d", 0, 0, 0.5]], "relaxed_in": "r²SCAN", "starting_structure": "a calculated one from the Open Quantum Materials Database"}, "values": {"unscreened_plasma_energy_of_free_electrons_eV": 3.69, "least_unscreened_plasma_energy_over_polarisations_eV": 3.51, "polarisation_of_plasmon_and_onset": "none, as they are those of the mean ε", "lowest_plasmon_eV": 13.03, "interband_onset_eV": null, "reflectance_percent": {"450 nm": 37, "550 nm": 42, "633 nm": 44, "650 nm": 45}, "permittivity_at_633_nm": {"ε1": 1.9, "ε2": 13}, "dip_in_reflectance": {"wavelength_nm": 440, "reflectance_percent": 37}, "interband_ε2": {"0.5 eV": 22, "0.75 eV": 26, "1 eV": 32, "1.25 eV": 27, "1.5 eV": 22, "2 eV": 12, "3 eV": 11, "5 eV": 12}, "colour_CIELAB": {"L*": 71, "a*": -2, "b*": 5, "C*": 5}, "sunlight_absorbed_by_an_opaque_piece_percent": 50, "daylight_through_a_10_nm_film_percent": 34, "width_of_hyperbolic_range_eV": 0.0, "absorption_of_a_small_sphere_in_water_um2_per_um3": {"400 to 700 nm": 15, "700 to 1350 nm": 6.1}, "mean_interband_ε2_from_800_to_2500_nm": 27}, "ground_state": {"method": "r²SCAN", "program": "dft", "energy_above_hull_meV_per_atom": 58, "magnetic_order": "none"}, "notes_on_the_results": {"notes": ["The free electrons' plasma energy is 3.69 eV (3.8 across c and 3.5 along c). The mean ε₁ first rises through zero at 0.64 eV, but with an ε₂ of 29 that is too damped to count as a plasmon. The lowest zero that is sharp, or has little loss, is the plasmon at 13.03 eV.", "Up to 8 eV, the mean ε₂ of the transitions between bands has local peaks of 32 at 1.0 eV, 16 at 3.5 eV and 6.0 at 7.2 eV. It is already over 1 at 0.3 eV, the lowest energy that is looked at, so no onset is given. A clear window, in which it stays under 1 just above the plasmon, is looked for only where the plasmon lies under 5 eV.", "The absorption of a small sphere of it in water has no strong, clear peak between 0.5 and 5 eV, but rises to 44 μm² per μm³ by 5 eV. The sphere's plasmon needs ε₁ near −3.5 and a small ε₂.", "From 1.28 eV to 1.51 eV, ε₁ is negative for one polarisation and positive for another, and that is the widest of several such stretches. But to count as hyperbolic it has to be larger in size than ε₂ in both, and no such range is 0.05 eV wide. Within that stretch it comes nearest at 1.41 eV, where ε is −1.5 + 24i across c and 1.6 + 25i along c."]}, "run_times": {"this_property": ["r²SCAN single point with independent-particle optics (8 atoms, 400 k-points, 100-point k-mesh for the optics, 122 bands, k·p interpolation between the k-points): 65 s on 4 vCPUs (AMD EPYC)."]}}